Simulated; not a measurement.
{"material": "amorphous SiO₂/largely crystalline HfO₂ with an oxide layer of 50% Ge and 50% Y", "family": "dipole layers between amorphous silica and largely crystalline hafnia", "design": {"dopant": "Y", "codopant": "Ge", "share": 50}, "added_cations_1e14_per_cm2": {"Ge": 3.63, "Y": 3.63}, "method": "Learned potentials made this structure. NEP89 quenched the two films, and PET-MAD relaxed them, and then, with every mass set to 25 u, melted the middle of the stack at 5000 K, held it at 3200 K for 4.5 ps, cooled it to 1400 K in 9 ps and then to 100 K, and relaxed it. r²SCAN at 500 eV (PAW, Γ point, dipole correction) then relaxed it for up to 12 steps, towards 0.12 eV/Å. Atoms tagged 0 stayed where the potentials put them, and those tagged 2 moved as one body. The undoped stacks' and crystalline oxides' values were calculated beforehand in the DFT code, with the same PAW files. A threshold shift is the vacuum step of a blank, which is the same stack with a layer of HfO₂, less this stack's.", "check_against_measurements": "This method missed its check: for six elements, differences between mean shifts were 0.32 V off, where 0.25 was allowed and predicting no change gives 0.44. That supports a large change's direction, and not its size. The other quantities are unchecked. No measured shift was compared for Ge. Measured with Y alone, in other stacks: −0.14 V for 0.1 nm of its oxide, and −0.22 V for 0.7 nm (Zheng et al., IEEE Transactions on Electron Devices, 2022).", "limits": "There is no silicon channel, gate metal or fixed charge, and the layer was put at the interface by hand. The potentials have no explicit long-range electrostatics. PET-MAD's energies favour large dipoles more than r²SCAN's do, so it probably exaggerates differences between layers. The slab's free faces can set its gap. The melt's height is fixed by an assumed volume for each oxide, which the added thickness mostly repeats.", "note": "This is one small glass. Its step scatters from glass to glass by 0.6 to 1.2 V, depending on the layer, so only the mean of many is a prediction. A state's shares are as the DFT code divides it among the atoms, and another division would give other shares.", "zero_of_the_shifts": "The blank only adds HfO₂ to HfO₂, which should shift nothing, yet its vacuum step lies 0.26 ± 0.05 V from that of the stack with no layer, for an unknown cause. So the zero of these shifts is unsure by about that much, and those from the blank were mostly more negative than the measured ones. This layer's mean shift is negative from the blank and positive from the stack with no layer, so the calculation doesn't show which way it moves a threshold.", "threshold_shift_of_all_cells_V": {"mean": -0.162, "standard_error": 0.073, "cells": 127, "mean_from_the_stack_with_no_layer": 0.098}, "r2SCAN": {"vacuum_step_hafnia_less_silica_eV": -1.841, "slab_gap_eV": 3.952, "highest_filled_state_shares": {"O": 0.95, "Si": 0.02, "Hf": 0.02, "Y": 0.01, "Ge": 0.0}, "lowest_empty_state_shares": {"O": 0.43, "Si": 0.0, "Hf": 0.56, "Y": 0.0, "Ge": 0.0}, "threshold_shift_V": 0.316, "largest_force_left_eV_per_angstrom": 0.088, "dopants": {"Ge": {"effective_coordination_number": 3.94, "oxygen_bond_angstrom": 1.745, "share_of_its_oxygens_on_Si": 0.44, "share_of_its_oxygens_on_Hf": 0.62}, "Y": {"effective_coordination_number": 4.45, "oxygen_bond_angstrom": 2.216, "share_of_its_oxygens_on_Si": 0.5, "share_of_its_oxygens_on_Hf": 0.65}}, "Si_O_Si_bridges": 38, "oxygens_on_one_Si": 20, "O_O_bonds": 0}, "structure_from_the_learned_potentials": {"cell_angstrom": [10.5, 10.5, 29.0], "elements": "O Si Si O O O Si O O O O Si O Si Si O Si Si O O O Si Si O O O O O O O O O Si O O O Si Si O O O Si O O O O Si O Si O Si O O O O Si O O Si Si O O Si Si O O Si O Si O O O Hf O O Hf O O Hf O O O Hf Hf Hf O O Hf O O Hf O O Hf O O O Hf O O O O O O Hf Hf O O O O O O O O O O O Hf Hf O O O O O O Hf Hf O O Hf O O Hf Hf Hf O O O O Hf O Hf Hf Hf O Y O Y O Y Ge Ge Ge O Y O O O O O Ge O O O O O", "tags": "1101111001111010111110111011011110010100000000110000011001111100100100001221221122211221221112221111111221112112122212211121221222112222211112211111111111111111111111", "positions_angstrom": [[1.586, 2.626, 9.44], [0.368, 9.644, 8.646], [0.545, 3.571, 8.703], [6.807, 7.298, 12.601], [0.376, 4.713, 9.89], [1.127, 3.712, 13.092], [4.488, 10.319, 14.139], [4.433, 6.752, 5.116], [5.133, 9.379, 5.612], [3.092, 10.381, 14.837], [4.883, 5.537, 9.346], [1.627, 5.677, 10.376], [5.871, 2.656, 11.818], [8.955, 9.348, 6.752], [3.539, 10.129, 11.258], [5.259, 4.156, 5.172], [0.786, 8.42, 11.286], [9.787, 8.652, 14.008], [0.14, 5.19, 16.244], [2.931, 1.135, 11.166], [9.113, 4.346, 13.967], [8.358, 6.497, 8.006], [1.546, 1.328, 10.366], [2.709, 5.856, 13.824], [2.647, 4.874, 11.353], [4.256, 7.725, 7.553], [8.701, 6.621, 9.562], [3.121, 4.53, 15.963], [6.817, 6.023, 7.93], [0.365, 2.419, 16.425], [10.389, 8.829, 9.972], [8.163, 3.178, 16.217], [5.916, 10.433, 9.317], [9.848, 2.943, 7.729], [9.446, 10.3, 7.966], [2.239, 9.123, 11.365], [4.066, 5.213, 5.55], [2.537, 4.486, 12.926], [5.896, 3.523, 7.582], [5.955, 1.586, 5.657], [10.474, 4.151, 5.439], [6.244, 3.152, 6.036], [1.408, 8.662, 7.79], [2.59, 8.597, 5.549], [10.284, 9.016, 5.827], [8.441, 7.936, 7.326], [3.503, 5.988, 15.256], [8.503, 2.742, 11.296], [6.064, 0.06, 6.27], [7.864, 3.404, 5.85], [1.165, 8.214, 6.256], [2.559, 4.74, 5.102], [1.379, 4.453, 7.606], [6.596, 1.349, 9.817], [3.76, 3.497, 13.4], [1.242, 4.994, 6.054], [0.971, 6.608, 6.085], [2.481, 6.416, 9.2], [8.131, 3.194, 14.596], [7.019, 2.652, 10.665], [6.973, 9.294, 9.677], [6.942, 4.028, 9.83], [9.262, 3.897, 6.514], [3.867, 6.323, 8.343], [1.372, 0.24, 9.195], [5.434, 0.229, 7.77], [4.122, 8.143, 5.955], [0.371, 1.311, 11.463], [6.134, 4.733, 8.644], [9.126, 5.378, 7.156], [7.634, 10.082, 6.113], [3.843, 5.244, 7.149], [5.703, 2.228, 19.307], [5.494, 7.683, 22.081], [5.493, 10.407, 21.888], [9.996, 2.663, 12.558], [8.994, 7.683, 22.08], [7.246, 5.197, 23.842], [7.35, 7.691, 18.273], [7.284, 6.5, 20.331], [8.996, 10.406, 21.888], [0.243, 2.756, 23.892], [8.994, 3.904, 23.469], [8.68, 5.089, 19.612], [5.603, 5.424, 19.681], [3.743, 5.198, 23.842], [8.992, 2.432, 22.08], [3.337, 7.117, 18.36], [3.743, 8.006, 23.894], [7.244, 2.755, 23.898], [8.926, 0.113, 19.767], [10.125, 8.797, 12.375], [8.224, 8.934, 14.145], [8.995, 9.153, 23.471], [0.244, 8.005, 23.894], [0.245, 10.448, 23.845], [0.17, 9.578, 14.915], [2.509, 4.307, 20.0], [5.857, 2.601, 17.4], [7.449, 9.18, 19.61], [7.234, 8.739, 16.677], [8.638, 0.946, 17.814], [10.333, 9.163, 19.617], [0.243, 5.198, 23.842], [1.995, 3.903, 23.469], [6.686, 7.65, 14.467], [3.669, 6.222, 20.259], [5.56, 0.226, 18.302], [7.244, 10.446, 23.845], [4.374, 3.707, 19.881], [7.144, 5.582, 18.115], [8.996, 5.157, 21.885], [3.958, 1.067, 20.191], [1.995, 10.406, 21.888], [5.495, 5.157, 21.886], [5.495, 2.432, 22.082], [4.618, 5.553, 17.894], [5.495, 3.904, 23.469], [7.244, 6.568, 22.369], [1.42, 7.829, 17.953], [6.988, 3.845, 19.86], [9.222, 6.834, 18.315], [1.995, 2.432, 22.08], [7.81, 6.138, 15.471], [3.744, 2.756, 23.895], [3.744, 1.317, 22.37], [1.528, 3.967, 17.028], [7.245, 8.005, 23.896], [1.993, 5.157, 21.886], [1.994, 9.153, 23.47], [1.979, 2.803, 18.816], [3.294, 9.077, 19.449], [0.243, 6.567, 22.368], [5.495, 9.154, 23.471], [0.243, 1.317, 22.369], [1.994, 7.684, 22.078], [3.744, 10.447, 23.846], [1.796, 0.22, 17.694], [0.138, 6.241, 20.258], [2.032, 0.489, 19.512], [5.361, 7.75, 18.875], [7.243, 1.318, 22.371], [3.744, 6.568, 22.368], [5.195, 9.611, 19.854], [5.526, 9.333, 14.89], [6.053, 4.624, 16.483], [2.007, 5.388, 18.442], [6.644, 0.31, 16.457], [7.216, 1.207, 20.283], [8.043, 8.037, 10.963], [9.486, 5.744, 15.101], [5.291, 2.746, 13.404], [0.139, 7.555, 19.063], [0.195, 1.148, 20.242], [1.825, 9.301, 16.146], [6.55, 3.59, 14.353], [5.121, 6.142, 15.031], [9.621, 3.658, 18.585], [8.734, 1.869, 13.939], [4.46, 9.983, 12.564], [9.406, 2.453, 17.328], [10.173, 7.062, 14.233], [4.492, 9.955, 9.994], [0.944, 6.828, 11.291], [3.11, 7.272, 16.201], [5.337, 1.262, 14.354]]}, "structure_after_r2SCAN": {"cell_angstrom": [10.5, 10.5, 29.0], "elements": "O Si Si O O O Si O O O O Si O Si Si O Si Si O O O Si Si O O O O O O O O O Si O O O Si Si O O O Si O O O O Si O Si O Si O O O O Si O O Si Si O O Si Si O O Si O Si O O O Hf O O Hf O O Hf O O O Hf Hf Hf O O Hf O O Hf O O Hf O O O Hf O O O O O O Hf Hf O O O O O O O O O O O Hf Hf O O O O O O Hf Hf O O Hf O O Hf Hf Hf O O O O Hf O Hf Hf Hf O Y O Y O Y Ge Ge Ge O Y O O O O O Ge O O O O O", "tags": "1101111001111010111110111011011110010100000000110000011001111100100100001221221122211221221112221111111221112112122212211121221222112222211112211111111111111111111111", "positions_angstrom": [[1.562, 2.621, 9.466], [0.361, 9.636, 8.647], [0.545, 3.571, 8.703], [6.689, 7.198, 12.605], [0.358, 4.72, 9.874], [1.09, 3.667, 13.066], [4.413, 10.257, 14.161], [4.433, 6.752, 5.116], [5.133, 9.379, 5.612], [3.029, 10.262, 14.891], [4.889, 5.55, 9.344], [1.615, 5.671, 10.361], [5.888, 2.526, 11.841], [8.955, 9.348, 6.752], [3.514, 10.117, 11.254], [5.259, 4.156, 5.172], [0.769, 8.401, 11.281], [9.751, 8.522, 14.01], [0.051, 5.102, 16.281], [2.9, 1.12, 11.187], [9.055, 4.246, 14.017], [8.358, 6.497, 8.006], [1.521, 1.314, 10.375], [2.652, 5.806, 13.836], [2.626, 4.863, 11.344], [4.256, 7.725, 7.553], [8.692, 6.621, 9.566], [3.023, 4.447, 15.971], [6.817, 6.023, 7.93], [0.262, 2.324, 16.483], [10.373, 8.832, 9.98], [8.058, 3.016, 16.232], [5.919, 10.419, 9.312], [9.848, 2.943, 7.729], [9.446, 10.3, 7.966], [2.225, 9.1, 11.347], [4.066, 5.213, 5.55], [2.496, 4.454, 12.907], [5.896, 3.523, 7.582], [5.955, 1.586, 5.657], [10.474, 4.151, 5.439], [6.244, 3.152, 6.036], [1.408, 8.662, 7.79], [2.59, 8.597, 5.549], [10.284, 9.016, 5.827], [8.441, 7.936, 7.326], [3.416, 5.91, 15.282], [8.499, 2.744, 11.283], [6.064, 0.06, 6.27], [7.864, 3.404, 5.85], [1.165, 8.214, 6.256], [2.559, 4.74, 5.102], [1.379, 4.453, 7.606], [6.636, 1.322, 9.792], [3.731, 3.472, 13.364], [1.242, 4.994, 6.054], [0.971, 6.608, 6.085], [2.48, 6.414, 9.197], [8.065, 3.081, 14.61], [7.01, 2.622, 10.661], [6.949, 9.256, 9.684], [6.89, 4.012, 9.86], [9.262, 3.897, 6.514], [3.867, 6.323, 8.343], [1.366, 0.233, 9.198], [5.434, 0.229, 7.77], [4.122, 8.143, 5.955], [0.335, 1.265, 11.462], [6.134, 4.733, 8.644], [9.126, 5.378, 7.156], [7.634, 10.082, 6.113], [3.843, 5.244, 7.149], [5.557, 2.129, 19.368], [5.34, 7.559, 22.141], [5.338, 10.282, 21.947], [9.957, 2.606, 12.564], [8.839, 7.558, 22.139], [7.091, 5.072, 23.902], [7.196, 7.594, 18.297], [7.132, 6.387, 20.388], [8.842, 10.282, 21.948], [0.088, 2.632, 23.952], [8.839, 3.78, 23.529], [8.538, 5.001, 19.664], [5.462, 5.302, 19.727], [3.588, 5.073, 23.902], [8.837, 2.308, 22.139], [3.213, 7.012, 18.408], [3.588, 7.881, 23.954], [7.089, 2.631, 23.958], [8.788, -0.003, 19.831], [10.137, 8.748, 12.407], [8.183, 8.768, 14.124], [8.84, 9.029, 23.531], [0.09, 7.881, 23.954], [0.09, 10.323, 23.905], [0.088, 9.439, 14.974], [2.351, 4.194, 20.051], [5.726, 2.537, 17.474], [7.322, 9.062, 19.643], [7.123, 8.675, 16.718], [8.52, 0.849, 17.878], [10.198, 9.049, 19.695], [0.088, 5.073, 23.902], [1.84, 3.779, 23.529], [6.6, 7.556, 14.461], [3.52, 6.108, 20.307], [5.423, 0.137, 18.348], [7.089, 10.322, 23.904], [4.216, 3.602, 19.924], [7.016, 5.475, 18.165], [8.841, 5.032, 21.945], [3.826, 0.958, 20.252], [1.84, 10.281, 21.947], [5.34, 5.033, 21.946], [5.34, 2.308, 22.142], [4.498, 5.456, 17.93], [5.34, 3.779, 23.529], [7.089, 6.444, 22.429], [1.292, 7.712, 18.016], [6.839, 3.735, 19.918], [9.074, 6.752, 18.374], [1.84, 2.307, 22.14], [7.736, 6.061, 15.494], [3.589, 2.632, 23.955], [3.589, 1.192, 22.43], [1.437, 3.878, 17.049], [7.09, 7.88, 23.956], [1.838, 5.032, 21.946], [1.839, 9.028, 23.53], [1.842, 2.689, 18.875], [3.174, 8.985, 19.496], [0.088, 6.443, 22.428], [5.34, 9.029, 23.531], [0.088, 1.193, 22.429], [1.839, 7.559, 22.138], [3.589, 10.323, 23.906], [1.63, 0.103, 17.761], [-0.0, 6.123, 20.307], [1.888, 0.388, 19.565], [5.223, 7.66, 18.911], [7.088, 1.193, 22.431], [3.589, 6.444, 22.428], [5.077, 9.517, 19.903], [5.483, 9.278, 14.88], [5.955, 4.526, 16.519], [1.889, 5.263, 18.48], [6.52, 0.237, 16.521], [7.048, 1.066, 20.341], [7.968, 7.972, 10.992], [9.408, 5.655, 15.122], [5.24, 2.682, 13.395], [0.002, 7.45, 19.117], [0.04, 1.043, 20.301], [1.738, 9.199, 16.199], [6.49, 3.507, 14.371], [5.037, 6.068, 15.086], [9.457, 3.565, 18.629], [8.669, 1.777, 13.91], [4.394, 9.945, 12.584], [9.299, 2.348, 17.38], [10.129, 6.928, 14.209], [4.495, 9.984, 10.008], [0.928, 6.812, 11.284], [3.001, 7.172, 16.249], [5.214, 1.22, 14.383]]}, "run_times": ["melt and quench of 2 cells with the learned potential PET-MAD, 64 runs (166 atoms): 2,985 to 5,822 s each on 4 vCPUs (AMD EPYC, Intel Xeon).", "r²SCAN relaxation, 128 runs (166 atoms): 103 to 894 s each on 16 vCPUs (AMD EPYC, Intel Xeon).", "HSE06 single point, 4 runs (166 atoms): 470 to 863 s each on 16 vCPUs (AMD EPYC, Intel Xeon)."]}